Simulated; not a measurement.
{"formula": "Fe2CoRuP2", "space_group": "Pmc2_1", "property": "orbital make-up of the electronic states", "method": {"name": "r²SCAN, with Löwdin's projections of the states", "program": "our DFT code", "known_error": "In our tests on 61 crystals, our DFT code and VASP agreed within 0.05 eV on a centre and 1 point on a share nine times in ten, but another choice of orbitals often changes a share by 10 to 60% of itself, and typically moves a centre by 0.1 eV, or by 0.3 for an early metal's d and 0.7 for a metal's p."}, "notes": ["Our DFT code projects the states on free atoms' orbitals, made orthogonal by Löwdin's method, and our own script averages over energy, so counts and shares are approximate.", "A shell's centre is the mean energy of the middle 80% of its filled states, over all its element's atoms, and its marks are the means around their 10% and 90% points. Its count includes its share of the bonds, so a formally empty shell has one too.", "Energies are from the Fermi level, and states are counted down to −12 eV, or −17 for P 3p. A shell may have gaps between its marks, so its centre is a mean and needn't be a level. Weight in a distant band can pull a mark far out, and the centre too.", "Densities of states are of both spins, and are converged to about 5%, except beside narrow peaks and in dips. Those at the Fermi level are averaged over about 0.1 eV, so beside a steep edge they take in its tail.", "The rest of the states lies in shells that aren't named, such as most elements' outer s, or in no orbital, as between the atoms. Most metals' empty p shells aren't projected on, so their neighbours' counts and shares take in part of that weight.", "The remaining notes are on the crystal's structure and ground state.", "r²SCAN puts the magnetic metals Cr, Fe and Co too low in energy beside many of their compounds, so one that has been made can seem unstable, most of all where that element is among its competing phases.", "r²SCAN can give a metal moments that are too large, or that the real one lacks, and can choose the wrong order."], "values": {"filled_shells": {"Fe 3d": {"electrons_per_atom": 6.9, "centre_eV": -2.66, "lower_mark_eV": -5.4, "upper_mark_eV": -0.8}, "Co 3d": {"electrons_per_atom": 7.9, "centre_eV": -2.44, "lower_mark_eV": -5.2, "upper_mark_eV": -0.9}, "Ru 4d": {"electrons_per_atom": 7.3, "centre_eV": -3.06, "lower_mark_eV": -6.3, "upper_mark_eV": -0.8}, "P 3p": {"electrons_per_atom": 3.6, "centre_eV": -5.96, "lower_mark_eV": -7.9, "upper_mark_eV": -3.0}}, "states_at_the_fermi_level_per_eV_per_atom": 0.54, "mean_states_per_eV_per_atom_in_ranges_from_the_fermi_level": {"−1.5 to 0 eV": 0.92, "−0.3 to 0 eV": 0.4, "0 to 0.3 eV": 0.6, "0 to 1.5 eV": 0.68}, "shares_at_the_fermi_level_percent": {"Fe 3d": 48, "Ru 4d": 24, "Co 3d": 17, "P 3p": 6, "the rest": 5}, "states_at_the_fermi_level_per_eV_per_atom_of_its_element": {"Fe 3d": 0.78, "Co 3d": 0.55, "Ru 4d": 0.77, "P 3p": 0.089}}, "structure": {"cell": {"a": 3.571, "b": 6.541, "c": 5.8}, "sites": [["Fe", "2a", 0, 0.0784, 0], ["Fe", "2b", 0.5, 0.1816, 0.3361], ["Co", "2a", 0, 0.315, 0.6204], ["Ru", "2b", 0.5, 0.4132, 0.9499], ["P", "2a", 0, 0.3689, 0.2438], ["P", "2b", 0.5, 0.1292, 0.7091]], "relaxed_in": "r²SCAN", "starting_structure": "a calculated one from the Open Quantum Materials Database"}, "ground_state": {"method": "r²SCAN", "program": "our DFT code", "energy_above_hull_meV_per_atom": 18, "magnetic_order": "ferromagnetic"}, "notes_on_the_results": {"notes": ["Within 1.5 eV of the Fermi level the density of states, per eV and atom and averaged over about 0.1 eV, is highest (1.48) at the lower end of that range. Within 1.5 eV of the Fermi level it is lowest (0.36) at −0.25 eV."]}, "run_times": {"this_property": ["Our DFT code, r²SCAN single point with density of states (12 atoms, 360 k-points, 2,160-point k-mesh for the density of states, spin-polarised): 2.8 min on 16 vCPUs (AMD EPYC)."]}}